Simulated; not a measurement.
{"formula": "LiCaNp2O8", "space_group": "C2/m", "property": "magnetic ground state among collinear orders", "method": {"name": "r²SCAN", "program": "dft", "known_error": "On compounds of Ce, Yb and the actinides in our tests, it told rightly whether a magnet has a net moment or is an antiferromagnet in 29 of 41, and gave moments to 30 of 43 that have no magnetic order."}, "notes": ["The moments are spins alone, and a site's is that within a sphere whose radius is about 0.4 of its atom's shortest bond.", "A label such as O1 counts that element's sites, in the structure's order.", "The values with spin–orbit coupling rest on a further run, with no atom moved and the spins started along c. All the others leave it out.", "The polarisation is averaged over about 0.1 eV.", "A partly filled 5f shell has several states in r²SCAN, and a calculation can end in one that is up to 0.1 eV per atom above the lowest, with another gap and another ranking of the magnetic orders.", "The moments on neptunium are the spins alone, without the orbital moment, which opposes the spin and is usually as large or larger. The real moments on neptunium, and their order, may be quite different, or they may vanish.", "r²SCAN can give a metal moments that are too large, or that the real one lacks, and can choose the wrong order."], "caution": "Some of these results are doubtful; see the notes after them.", "values": {"magnetic_order": "ferromagnetic", "kind_of_order_is_decided_in_this_method": false, "net_moment_μB_per_formula_unit": 1.0, "magnetisation_T": 0.071, "site_moments_μB": {"Np": 0.46, "O1": -0.04}, "spin_polarisation_at_fermi_level_percent": 100, "whole_band_gap_of_the_insulating_spin_eV": 1.77, "with_spin_orbit": {"sizes_of_spin_moments_μB": {"Np": 0.38}, "net_spin_moment_μB_per_formula_unit": 0.85}, "without_it_on_the_same_k_points": {"sizes_of_spin_moments_μB": {"Np": 0.46}, "net_spin_moment_μB_per_formula_unit": 1.0}, "list_of_orders": [{"order": "parallel spins", "energy_meV_per_magnetic_atom": 0}, {"order": "spins opposed in none of the Np–Np pairs at 3.41 Å, none at 3.55 Å and half at 4.87 Å", "energy_meV_per_magnetic_atom": 0.0}, {"order": "spins opposed in none of the Np–Np pairs at 3.41 Å, none at 3.55 Å and all at 4.87 Å", "energy_meV_per_magnetic_atom": 0.1}, {"order": "spins opposed in none of the Np–Np pairs at 3.41 Å, all at 3.55 Å and all at 4.87 Å", "energy_meV_per_magnetic_atom": 2.5}, {"order": "spins opposed in all of the Np–Np pairs at 3.41 Å, none at 3.55 Å and none at 4.87 Å", "energy_meV_per_magnetic_atom": 11.7}]}, "structure": {"cell": {"a": 7.089, "b": 6.682, "c": 6.953, "beta": 92.39}, "sites": [["Li", "2a", 0, 0, 0], ["Ca", "2c", 0, 0, 0.5], ["Np", "4i", 0.4981, 0, 0.2448], ["O", "4i", 0.3198, 0, 0.0135], ["O", "4i", 0.3228, 0, 0.5145], ["O", "8j", 0.0002, 0.2204, 0.7591]], "relaxed_in": "r²SCAN", "starting_structure": "a calculated one from the Alexandria database"}, "ground_state": {"method": "r²SCAN", "program": "dft", "energy_above_hull_meV_per_atom": 64}, "notes_on_the_results": {"notes": ["By their coarse meshes of k-points, the list's energies can be several meV off.", "The magnetic order is undecided, since the lowest states are too close to rank with confidence. One of them has opposed spins and no net moment, and the values are for another.", "This is the lowest state found from 13 collinear starts. The list's distances and energies, per Np, are from rougher runs with fewer k-points, on the structure relaxed from parallel spins. With the full k-points, and relaxed only where that promised a gain, the best other state lies within 0.1 meV per Np of it. The list leaves out further states, from +2.5 up.", "The ground state's Fermi level lies about 0.2 eV above a gap of about 0.6 eV, with 1 electron between them for every 12 atoms, and about 0.1 eV below a gap of about 0.8 eV, with 1 hole between them for every 12 atoms. It is a half-metal, with its gap in the minority spin. r²SCAN puts the filled 5f levels of neptunium too high and the empty ones too low, which can close a gap, and then makes its magnetic order and spin polarisation unreliable. Such salts are usually insulators, so the real crystal may well have a gap."]}}